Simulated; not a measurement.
{"title": "Ge in place of In, by its depth in InSb(110)", "sort": "surface segregation", "process": "epitaxy on InSb from the vapour, or its doping, pretreatment or contamination", "equation": "Ge (deep) + In (shallow) → Ge (shallow) + In (deep)", "surface": "InSb(110): unreconstructed, and the face of cleavage rather than the usual one of growth. It is clean.", "series": [{"series": "surface segregation, as the crystal changes (dopant: Ge; its sublattice: cation sites; face: (110); cover: none)", "what_changes": "the crystal", "here": "InSb"}, {"series": "surface segregation, as the dopant changes (its sublattice: cation sites; crystal: InSb; face: (110); cover: none)", "what_changes": "the dopant", "here": "Ge"}], "method": {"slab": "The slab has 9 atomic layers, and was built at the bulk's r²SCAN+rVV10 lattice constants. Its lowest layer is held, as is the underside's ending of H. The top's reconstruction and cover were chosen, and weren't tested against others. The dopant was relaxed from the lattice's sites, and from those with four neighbours in the lattice also with one bond stretched. No other form, such as an interstitial, was searched for. For this record DFT relaxed all but the 24 held atoms of the slab's 120 (In₅₃GeSb₅₄H₁₂), in a periodic cell of 13.83 by 13.04 Å at 90° (1.80 nm²) that is 32.5 Å high.", "dft": "Plane-wave PAW DFT in our DFT code, with a cutoff of 510 eV (around which the plane waves fade out), a 2×2 mesh of k-points shifted from Γ by 0.5 and 0.5 of a step, Gaussian smearing of 0.02 eV and a dipole correction. Structures were converged on r²SCAN+rVV10's own forces, to 0.03 eV/Å unless a doubt says otherwise, by our optimiser, in which a learned potential only chooses the next point. Each energy is then a single point with a search for lower electronic states, magnetic ones included. The values in HSE06-D3(BJ), rev-vdW-DF2 and RPBE are such single points on r²SCAN+rVV10's structures, and not those methods' own minima or saddles. RPBE has no dispersion term, so can put a state that dispersion binds, as it does a large adsorbed molecule, far too high.", "search": "Each slab was relaxed by DFT from the built lattice, with no search for rebuilt forms, so a lower form may exist.", "warnings": "The optimiser's points go through the program's interface for dynamics, which can warn of a trajectory's energy whenever the search jumps to an unrelated structure. A real change of electronic state at a given structure shows against its single point, and is then listed as a doubt."}, "known_errors": ["This sort of step missed our check against measurements. Against 6 measured segregation enthalpies on Si(001) and Ge(001), r²SCAN+rVV10 was off by 0.29 eV on average (53% of their mean size), and too low in 4. On the same structures the error was 0.30 eV (53%) in HSE06-D3(BJ), 0.26 eV (47%) in rev-vdW-DF2, 0.28 eV (51%) in RPBE. Of 9 differences over 0.3 eV between those cases, r²SCAN+rVV10 had the right sign in 8, and was off by 0.39 eV (72%) on average. The references are all one laboratory's, from growth that may not have reached equilibrium, and no compound was checked.", "On our structures, mostly of non-metals, VASP's single points repeated 133 of r²SCAN+rVV10's barriers to 0.008 eV on average (1% of their mean size), and 159 reaction energies to 0.012 eV (1%). A finer k-mesh moved such values by under 0.01 eV on average (under 1%), and by 0.17 eV at most.", "Segregation energies can depend more on the k-mesh than that average, where the dopant gives a carrier. A dopant can also give its carrier to the surface's own states, and its energy then needn't have levelled off by the deep reference's layer.", "Energies are electronic ones, extrapolated to no smearing, with no zero-point, thermal or entropy terms and no spin–orbit coupling. They hold for this slab and coverage, and the slab's size wasn't varied for this case."], "values": [{"quantity": "segregation energy to the top atomic layer", "definition": "The neutral slab's energy with the Ge atom there, less that with it in the sixth atomic layer, so it's negative where the shallower site is favoured. There is one Ge atom to 180 Å² of the face, so neither state is the dilute bulk's.", "eV": {"r²SCAN+rVV10": -0.37, "HSE06-D3(BJ)": -0.45, "rev-vdW-DF2": -0.18, "RPBE": -0.2}, "agreement": "The slab's 3 methods with dispersion agree on the sign, and span 0.27 eV, or 73% of r²SCAN+rVV10's value. RPBE, without dispersion, has the same sign as r²SCAN+rVV10."}, {"quantity": "segregation energy to the second atomic layer", "definition": "As for the value before, at this site.", "eV": {"r²SCAN+rVV10": -0.12, "HSE06-D3(BJ)": -0.17, "rev-vdW-DF2": -0.08, "RPBE": -0.02}, "agreement": "The slab's 3 methods with dispersion agree on the sign, and span 0.09 eV, or 75% of r²SCAN+rVV10's value."}, {"quantity": "segregation energy to the third atomic layer", "definition": "As for the value before, at this site.", "eV": {"r²SCAN+rVV10": -0.08, "HSE06-D3(BJ)": -0.09, "rev-vdW-DF2": -0.07, "RPBE": -0.07}, "agreement": "The slab's 3 methods with dispersion agree on the sign, and span 0.02 eV. RPBE, without dispersion, has the same sign as r²SCAN+rVV10."}, {"quantity": "segregation energy to the fourth atomic layer", "definition": "As for the value before, at this site.", "eV": {"r²SCAN+rVV10": 0.0, "HSE06-D3(BJ)": 0.0, "rev-vdW-DF2": 0.0, "RPBE": 0.0}, "agreement": "The slab's 3 methods with dispersion span 0.00 eV."}], "notes": ["RPBE's values are less sure, since the program warned of the state “Ge in the second atomic layer” (unconfirmed state)."], "states": {"about": "All of these are r²SCAN+rVV10's, unless a key names another method. An atom's number is its place in the cell, and a bonded neighbour is any atom within about 1.3 times the sum of the covalent radii, which at a saddle can be a mere contact. Atoms' moments are Hirshfeld's. A slab's gap and edges are those of the whole thin slab at its k-points, surface states and underside included, so they aren't the material's own. Those points omit Γ, so they can overstate even the slab's gap, and serve only to compare states. The dipole is the whole cell's, and is positive where its positive end is on top.", "each": [{"state": "Ge in the top atomic layer", "formula": "In₅₃GeSb₅₄H₁₂", "forms_relaxed_by_dft": 1, "bonded_neighbours_Å": {"Ge8": "Sb20 2.65, Sb4 2.68, Sb5 2.68"}, "bader_charges_e": {"Ge8": -0.02}, "moments_muB": {"cell": 1.0, "Ge8": 0.49}, "gap_eV": {"r²SCAN+rVV10": 0.74, "HSE06-D3(BJ)": 1.0}, "band_edges_from_the_vacuum_eV": {"r²SCAN+rVV10": {"highest_filled": -4.82, "lowest_empty": -4.08}, "HSE06-D3(BJ)": {"highest_filled": -4.91, "lowest_empty": -3.91}}, "dipole_e_Å": 0.21, "positions_Å": "Sb4 2.51 4.73 26.06; Sb5 6.71 4.73 26.06; Ge8 4.61 6.32 25.56; Sb20 4.61 7.97 23.50"}, {"state": "Ge in the second atomic layer", "formula": "In₅₃GeSb₅₄H₁₂", "forms_relaxed_by_dft": 2, "bonded_neighbours_Å": {"Ge16": "Sb4 2.71, Sb14 2.74, Sb13 2.74, Sb28 2.75"}, "bader_charges_e": {"Ge16": 0.07}, "moments_muB": {"cell": 1.0}, "gap_eV": {"r²SCAN+rVV10": 0.19, "HSE06-D3(BJ)": 0.33}, "band_edges_from_the_vacuum_eV": {"r²SCAN+rVV10": {"highest_filled": -4.09, "lowest_empty": -3.91}, "HSE06-D3(BJ)": {"highest_filled": -4.06, "lowest_empty": -3.73}}, "dipole_e_Å": 0.25, "positions_Å": "Sb4 2.31 4.40 25.94; Sb13 0.03 1.59 23.48; Sb14 4.58 1.59 23.48; Ge16 2.31 3.11 23.55; Sb28 2.31 4.73 21.33"}, {"state": "Ge in the third atomic layer", "formula": "In₅₃GeSb₅₄H₁₂", "forms_relaxed_by_dft": 2, "bonded_neighbours_Å": {"Ge32": "Sb20 2.73, Sb44 2.74, Sb29 2.75, Sb28 2.75"}, "bader_charges_e": {"Ge32": 0.1}, "moments_muB": {"cell": 1.0, "Sb44": 0.12}, "gap_eV": {"r²SCAN+rVV10": 0.19, "HSE06-D3(BJ)": 0.32}, "band_edges_from_the_vacuum_eV": {"r²SCAN+rVV10": {"highest_filled": -4.14, "lowest_empty": -3.95}, "HSE06-D3(BJ)": {"highest_filled": -4.1, "lowest_empty": -3.78}}, "dipole_e_Å": 0.22, "positions_Å": "Sb20 4.61 7.99 23.41; Sb28 2.38 4.80 21.31; Sb29 6.84 4.80 21.31; Ge32 4.61 6.41 21.18; Sb44 4.61 8.01 18.95"}, {"state": "Ge in the fourth atomic layer", "formula": "In₅₃GeSb₅₄H₁₂", "forms_relaxed_by_dft": 2, "bonded_neighbours_Å": {"Ge40": "Sb38 2.75, Sb37 2.75, Sb52 2.76, Sb28 2.76"}, "bader_charges_e": {"Ge40": 0.12}, "moments_muB": {"cell": 1.0, "Sb28": 0.12, "Sb52": 0.11, "Sb37": 0.11, "Sb38": 0.11}, "gap_eV": {"r²SCAN+rVV10": 0.2, "HSE06-D3(BJ)": 0.34}, "band_edges_from_the_vacuum_eV": {"r²SCAN+rVV10": {"highest_filled": -4.09, "lowest_empty": -3.89}, "HSE06-D3(BJ)": {"highest_filled": -4.06, "lowest_empty": -3.72}}, "dipole_e_Å": 0.24, "positions_Å": "Sb28 2.30 4.72 21.23; Sb37 0.06 1.56 18.92; Sb38 4.55 1.56 18.92; Ge40 2.31 3.15 18.95; Sb52 2.31 4.72 16.68"}, {"state": "Ge in the sixth atomic layer", "formula": "In₅₃GeSb₅₄H₁₂", "forms_relaxed_by_dft": 2, "bonded_neighbours_Å": {"Ge64": "Sb61 2.75, Sb62 2.75, Sb52 2.76, Sb76 2.76"}, "bader_charges_e": {"Ge64": 0.12}, "moments_muB": {"cell": 1.0, "Sb76": 0.12, "Sb61": 0.11, "Sb62": 0.11, "Sb52": 0.11}, "gap_eV": {"r²SCAN+rVV10": 0.21, "HSE06-D3(BJ)": 0.35}, "band_edges_from_the_vacuum_eV": {"r²SCAN+rVV10": {"highest_filled": -4.11, "lowest_empty": -3.9}, "HSE06-D3(BJ)": {"highest_filled": -4.08, "lowest_empty": -3.73}}, "dipole_e_Å": 0.23, "positions_Å": "Sb52 2.31 4.72 16.58; Sb61 0.06 1.56 14.34; Sb62 4.55 1.56 14.34; Ge64 2.30 3.15 14.31; Sb76 2.31 4.73 12.04"}]}, "run_times": ["r²SCAN+rVV10 relaxation in our DFT code, with the learned potential PET-MAD choosing the steps, 9 runs (120 atoms): 341 to 942 s each on 32 vCPUs (AMD EPYC, Intel Xeon).", "r²SCAN+rVV10 single point in our DFT code, with a search for lower electronic states, 9 runs (120 atoms): 168 to 321 s each on 32 vCPUs (AMD EPYC, Intel Xeon).", "rev-vdW-DF2 single point in our DFT code, with a search for lower electronic states, 5 runs (120 atoms): 196 to 736 s each on 32 vCPUs (AMD EPYC, Intel Xeon).", "RPBE single point in our DFT code, with a search for lower electronic states, 5 runs (120 atoms): 150 to 524 s each on 32 vCPUs (AMD EPYC, Intel Xeon).", "HSE06-D3(BJ) single point in our DFT code, with a search for lower electronic states, 5 runs (120 atoms): 45 to 49 s each on one H100."]}